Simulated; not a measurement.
{"title": "GeH₃* → GeH* + H₂(g), at the two atoms of one dimer (Ge–GeH₃ and Ge–H) on otherwise H-covered Ge(001)-2×1", "sort": "elimination from an adsorbed fragment", "process": "epitaxy on Ge from the vapour, or its doping, pretreatment or contamination", "equation": "GeH₃* → GeH* + H₂(g)", "surface": "H-covered Ge(001)-2×1: rows of dimers, eight to a cell. Each dangling bond bears H, except at the reacting site. The site is the two atoms of one dimer (Ge and Ge), of which the first bears GeH₃ and the second H. In the equation, * marks a group on the surface.", "series": [{"series": "elimination from an adsorbed fragment, as the reaction changes (crystal: Ge; face: (001)-2×1; cover of the other sites: H; site: the two atoms of one dimer)", "what_changes": "the reaction", "here": "GeH₃* → GeH* + H₂(g), at the two atoms of one dimer (Ge–GeH₃ and Ge–H)"}, {"series": "elimination from an adsorbed fragment, as the crystal changes (reaction: GeH₃* → GeH* + H₂(g); face: (001)-2×1; cover of the other sites: H; site: the two atoms of one dimer)", "what_changes": "the crystal", "here": "Ge, at the two atoms of one dimer (Ge–GeH₃ and Ge–H)"}, {"series": "elimination from an adsorbed fragment, as the face changes (reaction: GeH₃* → GeH* + H₂(g); crystal: Ge; cover of the other sites: H)", "what_changes": "the face", "here": "(001)-2×1, at the two atoms of one dimer (Ge–GeH₃ and Ge–H)"}], "method": {"slab": "The slab has 7 atomic layers, and was built at the bulk's r²SCAN+rVV10 lattice constants. Its lowest two layers are held, as is the underside's ending of H. The top's reconstruction and cover were chosen, and weren't tested against others. For this record DFT relaxed all but the 64 held atoms of the slab's 163 (Ge₁₁₃H₅₀), in a periodic cell of 16.00 by 16.00 Å at 90° (2.56 nm²) that is 25 Å high.", "dft": "Plane-wave PAW DFT in our DFT code, with a cutoff of 510 eV (around which the plane waves fade out), the single k-point (0.25, 0.25), Gaussian smearing of 0.02 eV and a dipole correction. Each gas is one molecule in a box, at the same cutoff. Structures were converged on r²SCAN+rVV10's own forces, to 0.03 eV/Å unless a doubt says otherwise, by our optimiser, in which a learned potential only chooses the next point. Each energy is then a single point with a search for lower electronic states, magnetic ones included. The values in HSE06-D3(BJ), rev-vdW-DF2, RPBE and ωB97M-V are such single points on r²SCAN+rVV10's structures, and not those methods' own minima or saddles. RPBE has no dispersion term, so can put a state that dispersion binds, as it does a large adsorbed molecule, far too high.", "search": "Paths were searched with the potential PET-MAD (PET-MAD-S 1.6, learned from r²SCAN without spin), with D3(BJ) added. From 3 choices of reacting atoms it relaxed 112 poses with the bonds half made, tried to climb from 16 of them to saddles, and drove the bonds from 10 other starts, and found 22 paths, repeats included. 6 of the lowest paths were then tried in DFT. The record gives one that runs downhill from the gas if there is one, and otherwise the lowest, preferring those without side reactions. Each saddle has a negative curvature in DFT, and was followed down on both sides. A lower path, or another reaction altogether, may exist.", "zero_point_terms": "They are harmonic, from the vibrations of 5 atoms at and around the reacting bonds, with all the others held. Each is for r²SCAN+rVV10's own states, and needn't suit a method whose value is between others. ", "warnings": "The optimiser's points go through the program's interface for dynamics, which can warn of a trajectory's energy whenever the search jumps to an unrelated structure. A real change of electronic state at a given structure shows against its single point, and is then listed as a doubt."}, "known_errors": ["This sort of step hasn't been checked against measurements. Where 17 of our saddles' energies from the gas were set against experiments, mostly for small molecules on silicon and metals, r²SCAN+rVV10 was off by 0.38 eV on average (70% of their mean size), and too low in 16. On the same structures the error was 0.30 eV (55%) in rev-vdW-DF2, 0.28 eV (51%) in RPBE.", "In 94 random steps of this kind, a second search with two to four times the tries found a path more than 0.1 eV lower, or one with no barrier, in 6, where barriers averaged 1.0 eV. Six slower ones hadn't ended, and neither search can find a mechanism that wasn't among its routes.", "On our structures, mostly of non-metals, VASP's single points repeated 133 of r²SCAN+rVV10's barriers to 0.008 eV on average (1% of their mean size), and 159 reaction energies to 0.012 eV (1%). A finer k-mesh moved such values by under 0.01 eV on average (under 1%), and by 0.17 eV at most.", "Energies are electronic ones, extrapolated to no smearing, with no zero-point, thermal or entropy terms and no spin–orbit coupling. They hold for this slab and coverage, and the slab's size wasn't varied for this case."], "doubts": ["Some of these results are doubtful; see the notes after them."], "reacting_bonds": {"site_and_mechanism": "the group's H leaves with one of its own H atoms", "bonds_to_form": ["H162–H161"], "bonds_to_break": ["Ge160–H162", "Ge160–H161"]}, "outcome": "One saddle was found on the path.", "values": [{"quantity": "barrier", "definition": "The energy of the saddle less that of the surface before the step. The path itself starts 1.53 eV above the latter, and no barrier between those two was calculated.", "eV": {"r²SCAN+rVV10": 1.74, "HSE06-D3(BJ)": 1.78, "rev-vdW-DF2": 1.56, "RPBE": 1.66, "ωB97M-V": 1.88}, "agreement": "The slab's 4 methods with dispersion span 0.32 eV, or 18% of r²SCAN+rVV10's value.", "zero_point_term_to_add_eV": {"r²SCAN+rVV10": -0.12}}, {"quantity": "reverse barrier", "definition": "The energy of the saddle less that of the path's end.", "eV": {"r²SCAN+rVV10": 0.38, "HSE06-D3(BJ)": 0.49, "rev-vdW-DF2": 0.45, "RPBE": 0.46, "ωB97M-V": 0.58}, "agreement": "The slab's 4 methods with dispersion span 0.20 eV, or 53% of r²SCAN+rVV10's value.", "zero_point_term_to_add_eV": {"r²SCAN+rVV10": -0.06}}, {"quantity": "reaction energy", "definition": "The energy of the products apart less that of the surface before the step. It's negative where the step releases energy. The surface after was relaxed from this path's end, and may not be in its lowest form.", "eV": {"r²SCAN+rVV10": 1.32, "HSE06-D3(BJ)": 1.31, "rev-vdW-DF2": 1.04, "RPBE": 1.2, "ωB97M-V": 1.35}, "agreement": "The slab's 4 methods with dispersion agree on the sign, and span 0.31 eV, or 23% of r²SCAN+rVV10's value. RPBE, without dispersion, has the same sign as r²SCAN+rVV10.", "zero_point_term_to_add_eV": {"r²SCAN+rVV10": -0.16}}, {"quantity": "reaction energy before anything leaves", "definition": "The energy of the path's end less that of the surface before the step.", "eV": {"r²SCAN+rVV10": 1.36, "HSE06-D3(BJ)": 1.29, "rev-vdW-DF2": 1.11, "RPBE": 1.2, "ωB97M-V": 1.3}, "agreement": "The slab's 4 methods with dispersion agree on the sign, and span 0.25 eV, or 18% of r²SCAN+rVV10's value. RPBE, without dispersion, has the same sign as r²SCAN+rVV10.", "zero_point_term_to_add_eV": {"r²SCAN+rVV10": -0.06}}, {"quantity": "desorption energy of what leaves", "definition": "The energy of the products apart less that of the path's end. It includes the surface's relaxation afterwards, and no barrier to it was searched for.", "eV": {"r²SCAN+rVV10": -0.04, "HSE06-D3(BJ)": 0.02, "rev-vdW-DF2": -0.07, "RPBE": 0.0, "ωB97M-V": 0.05}, "agreement": "The slab's 4 methods with dispersion disagree on the sign, and span 0.12 eV.", "zero_point_term_to_add_eV": {"r²SCAN+rVV10": -0.1}}], "rate_constants": {"about": "log₁₀ of rates in s⁻¹ over one saddle at one site, by harmonic transition-state theory. Each takes its method's energies, and r²SCAN+rVV10's quantum vibrations of the atoms that the zero-point terms cover, with those under 50 cm⁻¹ raised to that. The spread is that of the methods with dispersion. It isn't the whole error, since tunnelling, other paths, anharmonic motion and the other atoms' entropy are left out. None is given where a barrier is too low for the theory, or from a molecule that the method binds by under 3kT. They haven't been checked against measurements, and aren't rates of growth or etching.", "tables": [{"of": "From the surface before the step over the saddle.", "rates": [{"celsius": 300, "log10_per_second": {"r²SCAN+rVV10": -1.4, "HSE06-D3(BJ)": -1.7, "rev-vdW-DF2": 0.1, "RPBE": -0.7, "ωB97M-V": -2.6}, "spread_in_decades": 2.7}, {"celsius": 400, "log10_per_second": {"r²SCAN+rVV10": 0.8, "HSE06-D3(BJ)": 0.5, "rev-vdW-DF2": 2.1, "RPBE": 1.4, "ωB97M-V": -0.3}, "spread_in_decades": 2.4}, {"celsius": 500, "log10_per_second": {"r²SCAN+rVV10": 2.4, "HSE06-D3(BJ)": 2.1, "rev-vdW-DF2": 3.5, "RPBE": 2.9, "ωB97M-V": 1.5}, "spread_in_decades": 2.0}]}]}, "states": {"about": "All of these are r²SCAN+rVV10's, unless a key names another method. An atom's number is its place in the cell, and a bonded neighbour is any atom within about 1.3 times the sum of the covalent radii, which at a saddle can be a mere contact. Energies count from the surface before the step, with any arriving gas far away. An imaginary wavenumber is from DFT's curvature along a direction that the optimiser's model gave, so its size is a lower limit. Stiff vibrations are the harmonic ones above 1300 cm⁻¹, of the atoms around the reacting bonds alone. Bader's charges are left out where their basins were doubtful, and on a slab with covalent bonds between like atoms, where their signs can mislead. Löwdin's are on another scale, and are too positive by the electrons that their orbitals miss, as their mean shows. A slab's gap and edges are those of the whole thin slab at its k-points, surface states and underside included, so they aren't the material's own. Those points omit Γ, so they can overstate even the slab's gap, and serve only to compare states. Where a molecule has no bound empty level, its LUMO is a state of its box. The dipole is the whole cell's, and is positive where its positive end is on top.", "in_order": [{"state": "the surface before the step", "is": "a minimum", "energy_eV": 0.0, "lengths_Å": {"H162–H161": 2.49, "Ge160–H162": 1.53, "Ge160–H161": 1.53}, "stiff_vibrations_per_cm": [2117, 2134, 2138], "bonded_neighbours_Å": {"Ge160": "H162 1.53, H163 1.53, H161 1.53, Ge11 2.42", "H161": "Ge160 1.53", "H162": "Ge160 1.53"}, "loewdin_charges_e": {"Ge160": 0.28, "H161": -0.04, "H162": -0.03, "mean of all atoms": 0.03}, "gap_eV": {"r²SCAN+rVV10": 1.78, "HSE06-D3(BJ)": 2.17}, "band_edges_from_the_vacuum_eV": {"r²SCAN+rVV10": {"highest_filled": -5.11, "lowest_empty": -3.33}, "HSE06-D3(BJ)": {"highest_filled": -5.29, "lowest_empty": -3.12}}, "dipole_e_Å": 0.2}, {"state": "the path's start", "is": "a minimum", "energy_eV": 1.53, "lengths_Å": {"H162–H161": 2.15, "Ge160–H162": 1.57, "Ge160–H161": 1.83}, "other_bonds_since_the_reactants": "Ge11–H161 formed"}, {"state": "the saddle", "is": "a saddle", "energy_eV": 1.74, "lengths_Å": {"H162–H161": 1.23, "Ge160–H162": 1.64, "Ge160–H161": 1.76}, "angles_deg": {"Ge160–H162–H161": 74, "Ge160–H161–H162": 64}, "imaginary_wavenumber_per_cm": 934, "stiff_vibrations_per_cm": [1458, 1741, 1888], "bonded_neighbours_Å": {"Ge160": "H163 1.58, H162 1.64, H161 1.76, Ge11 2.61", "H161": "Ge160 1.76, Ge11 1.88", "H162": "Ge160 1.64"}, "loewdin_charges_e": {"Ge160": 0.04, "H161": 0.12, "H162": 0.01, "mean of all atoms": 0.03}, "gap_eV": {"r²SCAN+rVV10": 1.77, "HSE06-D3(BJ)": 2.16}, "dipole_e_Å": 0.14, "other_bonds_since_the_reactants": "Ge11–H161 formed"}, {"state": "the path's end", "is": "a minimum", "energy_eV": 1.36, "lengths_Å": {"H162–H161": 0.78, "Ge160–H162": 2.02, "Ge160–H161": 2.12}, "stiff_vibrations_per_cm": [1901, 3819], "bonded_neighbours_Å": {"Ge160": "H163 1.58, Ge11 2.47", "H161": "H162 0.78", "H162": "H161 0.78"}, "loewdin_charges_e": {"Ge160": 0.11, "H161": 0.12, "H162": 0.09, "mean of all atoms": 0.03}, "gap_eV": {"r²SCAN+rVV10": 1.75, "HSE06-D3(BJ)": 2.15}, "dipole_e_Å": 0.33}, {"state": "the surface after the step", "is": "a minimum", "stiff_vibrations_per_cm": [1811], "bonded_neighbours_Å": {"Ge160": "H163 1.60, Ge11 2.41, Ge27 2.73"}, "loewdin_charges_e": {"Ge160": 0.04, "mean of all atoms": 0.03}, "gap_eV": {"r²SCAN+rVV10": 1.61, "HSE06-D3(BJ)": 2.0}, "band_edges_from_the_vacuum_eV": {"r²SCAN+rVV10": {"highest_filled": -5.14, "lowest_empty": -3.53}, "HSE06-D3(BJ)": {"highest_filled": -5.3, "lowest_empty": -3.31}}, "dipole_e_Å": 0.14, "other_bonds_since_the_reactants": "Ge27–Ge160 formed"}, {"state": "the leaving gas", "is": "a molecule of H₂", "lengths_Å": {"H162–H161": 0.74}, "stiff_vibrations_per_cm": [4429], "bonded_neighbours_Å": {"H161": "H162 0.74", "H162": "H161 0.74"}, "loewdin_charges_e": {"H161": 0.04, "H162": 0.04, "mean of all atoms": 0.04}, "homo_lumo_gap_eV": {"r²SCAN+rVV10": 10.91, "HSE06-D3(BJ)": 11.49}}]}, "structures": {"about": "Positions in Å of the reacting groups and the atoms that hold them, with the vacuum along +z. The slab is periodic in its plane, so two bonded atoms may be printed a cell apart. The minima and saddles are r²SCAN+rVV10's.", "the path's start": "Ge11 8.80 8.03 15.29; Ge160 8.63 9.00 17.79; H161 8.03 7.64 16.72; H162 8.92 7.73 18.67; H163 7.07 9.05 18.03", "the saddle": "Ge11 8.75 8.02 15.35; Ge160 7.93 8.82 17.69; H161 7.94 7.27 16.86; H162 7.68 7.24 18.07; H163 6.46 8.91 17.10", "the path's end": "Ge11 8.74 7.99 15.39; Ge160 7.72 8.65 17.54; H161 7.62 6.56 17.80; H162 7.79 6.87 18.49; H163 6.29 8.24 16.99"}, "notes_on_the_results": {"doubts": ["As relaxed, the path's start differs from the surface as it was built and described: it has gained 1 Ge–H bond.", "The path's start lies 1.53 eV above the surface before the step. No path up to it was converged, so a higher saddle may lie there."]}, "run_times": ["relaxations with the learned potential PET-MAD and D3(BJ) (163 atoms): 38 s on 8 vCPUs (Intel Xeon).", "search for the step's paths with the learned potential PET-MAD and D3(BJ) (163 atoms): 3,049 s on 16 vCPUs (AMD EPYC).", "r²SCAN+rVV10 relaxation in our DFT code, with the learned potential PET-MAD choosing the steps, 2 runs (161 to 163 atoms): 112 to 372 s each on 16 vCPUs (AMD EPYC).", "r²SCAN+rVV10 single point in our DFT code, with a search for lower electronic states, 7 runs (161 to 163 atoms): 214 to 2,129 s each on 16 vCPUs (AMD EPYC).", "r²SCAN+rVV10 search for saddles and their ends in our DFT code, with the learned potential PET-MAD choosing the steps (163 atoms): 3,576 s on 16 vCPUs (AMD EPYC).", "r²SCAN+rVV10 relaxation of a molecule in our DFT code, with the learned potential PET-MAD choosing the steps (2 atoms): 16 s on 8 vCPUs (AMD EPYC).", "r²SCAN+rVV10 single point of a molecule in our DFT code, with a search for lower electronic states (2 atoms): 27 s on 8 vCPUs (AMD EPYC).", "rev-vdW-DF2 single point of a molecule in our DFT code, with a search for lower electronic states (2 atoms): 16 s on 8 vCPUs (AMD EPYC).", "RPBE single point of a molecule in our DFT code, with a search for lower electronic states (2 atoms): 14 s on 8 vCPUs (Intel Xeon).", "HSE06-D3(BJ) single point of a molecule in our DFT code, with a search for lower electronic states (2 atoms): 15 s on 8 vCPUs (Intel Xeon).", "ωB97M-V single point of a molecule in our DFT code, with a search for lower electronic states (2 atoms): 57 s on 8 vCPUs (Intel Xeon).", "rev-vdW-DF2 single point in our DFT code, with a search for lower electronic states (163 atoms): 195 s on 16 vCPUs (AMD EPYC).", "RPBE single point in our DFT code, with a search for lower electronic states (163 atoms): 213 s on 16 vCPUs (AMD EPYC).", "HSE06-D3(BJ) single point in our DFT code, with a search for lower electronic states (163 atoms): 35 s on one H200.", "ωB97M-V single point in our DFT code, with a search for lower electronic states (163 atoms): 108 s on one H100.", "rev-vdW-DF2 single points on 3 structures in our DFT code, with a search for lower electronic states (163 atoms): 712 s on 16 vCPUs (AMD EPYC).", "RPBE single points on 3 structures in our DFT code, with a search for lower electronic states (163 atoms): 520 s on 16 vCPUs (AMD EPYC).", "HSE06-D3(BJ) single points on 3 structures in our DFT code, with a search for lower electronic states (163 atoms): 108 s on one H200.", "ωB97M-V single points on 3 structures in our DFT code, with a search for lower electronic states (163 atoms): 305 s on one H200.", "r²SCAN+rVV10 force constants by finite differences in our DFT code, 4 runs (161 to 163 atoms): 615 to 1,679 s each on 16 vCPUs (AMD EPYC, Intel Xeon).", "r²SCAN+rVV10 force constants by finite differences in our DFT code (2 atoms): 41 s on 8 vCPUs (AMD EPYC)."]}